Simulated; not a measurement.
{"formula": "Mg2Cu", "space_group": "Fddd", "property": "electron–phonon coupling and superconductivity", "method": {"name": "Harmonic phonons and their coupling to the electrons by linear response in r²SCAN, without spin–orbit coupling, and then the isotropic Eliashberg equations, with an assumed μ* of 0.13, the conventional value (arXiv:cond-mat/9604124), which we take at the phonons' root mean square energy", "program": "dft", "known_error": "In our tests on 39 superconductors it gave 0.3 to 5.5 times the measured transition temperature, and typically 1.3 times, on 20 its λ was typically 1.5 times the value inferred from experiment, and a few metals that hardly superconduct, or don't, got transitions of up to 12 K."}, "notes": ["The mesh of phonons stands for a supercell 12 Å wide. The electrons' smearing of 0.4 eV, with which the phonons were calculated, can hide a weak charge-density wave. For the sums over the Fermi surface, the phonons and their coupling were interpolated onto a much denser mesh.", "A transition temperature of zero means that none was found down to 0.1 K."], "caution": "Some of these results are doubtful; see the notes after them.", "values": {"electron_phonon_coupling_lambda": 0.19, "lambda_by_the_element_that_moves": {"Mg": 0.12, "Cu": 0.07}, "three_lowest_branches_share_of_lambda_percent": 17, "most_strongly_coupled_share_of_the_zone_that_gives_half_of_lambda_percent": 44, "superconducting_temperature_K": 0.0, "superconducting_temperature_at_other_mu_star_K": {"0.10": 0, "0.16": 0}, "superconducting_temperature_anisotropic_K": 0.0, "sommerfeld_coefficient_with_phonon_enhancement_mJ_per_K2_per_mol_of_formula_units": 2.3, "states_of_both_spins_at_fermi_level_per_eV_per_atom": 0.28, "plasma_energy_eV": 5.7, "root_mean_square_fermi_speed_1e6_m_per_s": 0.9, "coupling_weighted_logarithmic_mean_phonon_energy_meV": 18, "coupling_weighted_root_mean_square_phonon_energy_meV": 23, "lambda_times_mean_square_phonon_energy_meV2": 98, "phonon_energy_below_which_half_of_lambda_lies_meV": 19, "highest_phonon_energy_meV": 35}, "structure": {"origin_choice": 2, "cell": {"a": 5.221, "b": 8.96, "c": 18.2}, "sites": [["Mg", "16f", 0.125, 0.2909, 0.125], ["Mg", "16g", 0.125, 0.125, 0.5413], ["Cu", "16g", 0.125, 0.125, 0.2515]], "relaxed_in": "r²SCAN", "starting_structure": "a measured one from the Crystallography Open Database"}, "ground_state": {"method": "r²SCAN", "program": "dft", "energy_above_hull_meV_per_atom": 0, "magnetic_order": "none"}, "notes_on_the_results": {"notes": ["With an eighth of the points on the mesh for the Fermi surface, λ comes out within 1%. The full mesh's density of states is within 3% of the converged one. The phonons' own mesh wasn't refined. The phonons were calculated directly at none of the wavevectors that would double the primitive cell, so an instability there could be missed."]}, "run_times": {"this_property": ["r²SCAN single point (12 atoms, 48 k-points): 10 s on 4 vCPUs (Intel Xeon).", "r²SCAN single point (12 atoms, 448 k-points): 9 s on 16 vCPUs (AMD EPYC).", "r²SCAN relaxation (12 atoms, 189 k-points, 4 steps): 7 s on 16 vCPUs (AMD EPYC).", "r²SCAN DFPT electron–phonon coupling with its ground state, Boltzmann resistivity and Eliashberg equations (12 atoms, 243 k-points, 9-point q-mesh, 4,608-point fine k- and q-mesh): 58 min on 60 vCPUs (Intel Xeon).", "Together these used 59 vCPU-hours."]}}